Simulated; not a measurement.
{"subject": "a clean grain boundary", "material": "Ti (hcp)", "boundary": "(30-34)[1-210] symmetric tilt boundary", "method": "Plane-wave PAW DFT in our DFT code, at 0 K, without vibrations or spin–orbit coupling. The cell is a periodic bicrystal of 84 atoms, with two equivalent boundaries about 14 Å apart. r²SCAN relaxed its atoms (to 0.01 eV/Å, from a shaken start in place of the program's test for saddles) and its third vector, with the other two held at r²SCAN's bulk lattice. The boundary's energy is the bicrystal's excess over the perfect crystal, on the same k-points in the plane. The work of separation is the energy to part one boundary into two faces in the same repeat, so it has no plastic work and no larger reconstruction. The faces are as the cut leaves them, and may keep part of the boundary. r²SCAN relaxed the faces on a coarser mesh, and their energy is on the bicrystal's. The values in PBEsol and RPBE are single points on r²SCAN's structures, scaled evenly to each method's own bulk volume. The bicrystal's mesh has 72 k-points, a Gaussian smearing of 0.15 eV is extrapolated to none, and the smooth cutoff's middle is 450 eV in r²SCAN, 450 eV in PBEsol and 450 eV in RPBE. The search for lower electronic states was on for these energies.", "search": "Potentials only proposed the structures. 3,573 trials, many with annealing, varied the grains' slide and the boundary's number of atoms, in repeats of up to 2 coincidence cells. Most ran on the learned potential NEP89, and the learned potential PET-MAD ranked the best. The first two searches, which were independent, ended on the same energy. r²SCAN relaxed 4 candidates, and this is the lowest that ended soundly, or the simplest within 0.003 J/m² plus 0.7% of it. The cut is the weakest that the potential found among 60 flat and wavy ones, with the two weakest compared in r²SCAN.", "lab_check": "This sort missed its lab check, of clean boundaries in metals. The median of three of our higher-energy boundaries stood for a polycrystal. The energies were measured hot, and ours are at 0 K. Works of separation are unchecked.", "our_tests": "These are of samples from all our crystals. Of 62 boundaries searched again, about three times as long and from other seeds, 4 fell by 3 to 5% in energy and no other by over 1%. In 30, grains 1.7 times as thick changed the energy by 1.3% on average (at most 6.5%), and the excess volume by 0.03 Å (10% of its mean). Relaxing 13 again, with no symmetry and the program's own tolerances and test for saddles, left 12 within 0.5%, while one grain of the other transformed. On six, VASP's r²SCAN was within 3% of our DFT code's in the work of separation, and in the energy within 4%, or 0.003 J/m² for a twin of 0.02.", "doubts": ["In our r²SCAN single points the ω phase lies about 15 meV an atom below hcp, so an ω-like core would be favoured."], "geometry": {"relation": "The upper grain is the lower one turned by 180° about the boundary's normal.", "disorientation_deg": 72, "lower_grain's_directions": {"x": "[1-210]", "y": "[20-2-3]"}, "r²SCAN_lattice_constants_A": [2.936, 2.936, 4.638], "in_series": ["symmetric tilt about [1-210], at 108° (the tilt angle, which is 0° on (0001))", "twins by 180° about the boundary's normal"]}, "boundary_energy_J_m2": {"r²SCAN": 0.67, "PBEsol": 0.62, "RPBE": 0.62}, "work_of_separation_J_m2": {"r²SCAN": 3.25, "PBEsol": 3.67, "RPBE": 2.94}, "agreement": "The methods agree on the sign of the boundary's energy, and span 7% of r²SCAN's value. The methods agree on the sign of the work of separation, and span 22% of r²SCAN's value.", "r²SCAN_plain_faces": {"about": "r²SCAN relaxed the perfect crystal's slab, 14 Å thick or more and in its smallest repeat, at the flat cut on this plane that the potential found weakest. Where the grains' planes differ, it's the mean of their two slabs. The work to those faces is the work of that cleaving less the boundary's energy.", "work_of_cleaving_the_perfect_crystal_J_m2": 3.93, "work_of_separation_to_those_faces_J_m2": 3.26}, "r²SCAN_form": {"about": "A bond joins atoms within 3.52 Å. An atom is disturbed if its nearest shells, of twelve or more atoms, lie, as a root mean square, over a tenth of the shortest bond from their places in either grain. A hole's radius is the distance from its middle to the nearest nucleus. Counts are for one boundary.", "excess_volume_A3_per_A2": 0.06, "repeat_in_coincidence_cells": 1, "repeat's_area_A2": 50.6, "the_boundary's_plane_is": "no mirror or glide plane", "disturbed_atoms_per_nm2": 23.7, "net_bonds_missing_per_nm2": 0.0, "bonds_cut_in_separation_per_nm2": 47.4, "shortest_distances_A": {"bicrystal": {"Ti–Ti": 2.55}, "bulk": {"Ti–Ti": 2.87}}, "roomiest_hole's_radius_A": {"bicrystal": 2.06, "bulk": 2.05}}, "r²SCAN_sites": {"about": "The 12 most disturbed of the boundary's unlike sites, and then the bulk's.", "columns": ["element", "height_over_the_boundary_A", "in_each_repeat", "bonds", "shortest_bond_A", "mean_bond_A", "voronoi_volume_A3", "moment_muB"], "rows": [["Ti", -1.8, 1, 11, 2.61, 2.81, 16.1, -0.09], ["Ti", 1.66, 1, 11, 2.63, 2.82, 16.2, 0.12], ["Ti", 1.7, 1, 13, 2.8, 3.0, 18.4, 0.04], ["Ti", -1.82, 1, 13, 2.79, 3.0, 18.4, 0.0], ["Ti", 0.14, 1, 11, 2.55, 2.82, 16.3, 0.12], ["Ti", -0.28, 1, 12, 2.57, 2.89, 16.4, -0.2], ["Ti", 1.67, 1, 13, 2.8, 3.02, 18.7, -0.06], ["Ti", 1.63, 1, 11, 2.76, 2.83, 16.5, -0.36], ["Ti", -1.85, 1, 12, 2.79, 2.98, 18.6, -0.22], ["Ti", 0.45, 1, 13, 2.73, 3.03, 18.5, -0.42], ["Ti", -1.71, 1, 12, 2.76, 2.89, 16.7, 0.29], ["Ti", -0.59, 1, 12, 2.72, 2.98, 18.5, 0.42], ["Ti", "bulk", null, 12, 2.87, 2.9, 17.3, 0.0]]}, "r²SCAN_other_forms": [{"repeat_in_coincidence_cells": 1, "boundary_energy_J_m2": 0.687, "excess_volume_A3_per_A2": 0.04}, {"repeat_in_coincidence_cells": 1, "boundary_energy_J_m2": 0.697, "excess_volume_A3_per_A2": 0.06}], "r²SCAN_structure": {"about": "The relaxed bicrystal, in Cartesian Å. One boundary lies at z = 14.42, and the other at about 0.", "cell": [[2.936, 0.0, 0.0], [0.0, 17.235, 0.0], [0.0, 0.0, 28.847]], "atoms": ["Ti 0.00 14.51 0.14", "Ti 1.47 9.38 0.45", "Ti 1.47 12.10 0.63", "Ti 0.00 7.29 1.63", "Ti 0.00 4.51 1.66", "Ti 1.47 16.46 1.67", "Ti 1.47 2.03 1.70", "Ti 0.00 13.94 2.63", "Ti 0.00 10.97 2.69", "Ti 1.47 8.75 3.55", "Ti 1.47 5.91 3.63", "Ti 0.00 0.60 3.86", "Ti 0.00 3.43 4.06", "Ti 1.47 15.46 4.60", "Ti 1.47 12.59 4.69", "Ti 0.00 10.28 5.53", "Ti 0.00 7.40 5.61", "Ti 1.47 2.06 6.03", "Ti 1.47 4.96 6.17", "Ti 0.00 16.91 6.65", "Ti 0.00 14.06 6.73", "Ti 1.47 11.77 7.55", "Ti 1.47 8.91 7.64", "Ti 0.00 3.62 8.12", "Ti 0.00 6.52 8.26", "Ti 1.47 1.19 8.69", "Ti 1.47 15.55 8.76", "Ti 0.00 13.24 9.59", "Ti 0.00 10.37 9.68", "Ti 1.47 5.15 10.23", "Ti 1.47 7.99 10.41", "Ti 0.00 2.67 10.68", "Ti 0.00 17.08 10.76", "Ti 1.47 14.85 11.59", "Ti 1.47 11.89 11.65", "Ti 0.00 9.37 12.58", "Ti 0.00 6.58 12.60", "Ti 1.47 4.11 12.62", "Ti 1.47 1.30 12.71", "Ti 0.00 13.71 13.65", "Ti 0.00 16.43 13.83", "Ti 1.47 11.29 14.15", "Ti 0.00 2.72 14.57", "Ti 1.47 7.86 14.87", "Ti 1.47 5.14 15.05", "Ti 0.00 9.94 16.05", "Ti 0.00 12.73 16.09", "Ti 1.47 0.77 16.10", "Ti 1.47 15.20 16.12", "Ti 0.00 3.30 17.06", "Ti 0.00 6.26 17.12", "Ti 1.47 8.49 17.97", "Ti 1.47 11.33 18.06", "Ti 0.00 16.63 18.28", "Ti 0.00 13.81 18.48", "Ti 1.47 1.78 19.02", "Ti 1.47 4.65 19.11", "Ti 0.00 6.95 19.95", "Ti 0.00 9.83 20.03", "Ti 1.47 15.17 20.45", "Ti 1.47 12.28 20.59", "Ti 0.00 0.32 21.07", "Ti 0.00 3.17 21.15", "Ti 1.47 5.47 21.98", "Ti 1.47 8.33 22.06", "Ti 0.00 13.61 22.55", "Ti 0.00 10.71 22.68", "Ti 1.47 16.05 23.11", "Ti 1.47 1.69 23.19", "Ti 0.00 3.99 24.01", "Ti 0.00 6.87 24.10", "Ti 1.47 12.08 24.65", "Ti 1.47 9.25 24.84", "Ti 0.00 14.56 25.10", "Ti 0.00 0.16 25.18", "Ti 1.47 2.39 26.01", "Ti 1.47 5.34 26.07", "Ti 0.00 7.87 27.00", "Ti 0.00 10.65 27.03", "Ti 1.47 13.13 27.04", "Ti 1.47 15.94 27.14", "Ti 0.00 3.53 28.07", "Ti 0.00 0.81 28.25", "Ti 1.47 5.94 28.57"]}, "notes_on_the_results": {"doubts": ["In r²SCAN the bicrystal is spin-polarised.", "In r²SCAN, PBEsol and RPBE the cleaved cell is spin-polarised."]}, "run_times": ["search for the boundary's low forms, on the learned potential NEP89 (in LAMMPS) and the learned potential PET-MAD, 2 runs: 892 to 959 s each on 16 vCPUs (AMD EPYC).", "r²SCAN relaxation of the bulk, in our DFT code (2 atoms): 21 s on 16 vCPUs (AMD EPYC).", "r²SCAN relaxation of one form of the boundary, with single points of it and of the perfect crystal, in our DFT code, 4 runs (80 to 88 atoms): 301 to 375 s each on 16 vCPUs (AMD EPYC).", "r²SCAN single points of the bicrystal and the perfect crystal, in our DFT code, 3 runs (80 to 84 atoms): 3,980 to 7,147 s each on 16 vCPUs (AMD EPYC, Intel Xeon).", "search for the weakest cut, on the learned potential PET-MAD (84 atoms): 77 s on 16 vCPUs (AMD EPYC).", "r²SCAN relaxation and single point of the cleaved cell, in our DFT code, 3 runs (42 to 84 atoms): 2,999 to 16,944 s each on 16 vCPUs (AMD EPYC, Intel Xeon).", "PBEsol relaxation of the bulk, in our DFT code (2 atoms): 16 s on 16 vCPUs (AMD EPYC).", "PBEsol single points of the bicrystal and the perfect crystal, in our DFT code (84 atoms): 2,255 s on 16 vCPUs (Intel Xeon).", "PBEsol single point of the cleaved cell, in our DFT code (84 atoms): 6,802 s on 16 vCPUs (Intel Xeon).", "RPBE relaxation of the bulk, in our DFT code (2 atoms): 20 s on 16 vCPUs (AMD EPYC).", "RPBE single points of the bicrystal and the perfect crystal, in our DFT code (42 atoms): 927 s on 16 vCPUs (AMD EPYC).", "RPBE single point of the cleaved cell, in our DFT code (84 atoms): 9,107 s on 16 vCPUs (Intel Xeon).", "search for the perfect crystal's weakest flat cut, on the learned potential PET-MAD (42 atoms): 20 s on 8 vCPUs (AMD EPYC)."]}